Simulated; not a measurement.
{"series": "A molecule breaks one of a surface atom's bonds (the etchant: HF; the proton's relay: none; the surface: Si(100)-(2×1), with one F on each dimer atom; the site: 1; the atom's end groups at first: F; the kind of bond: one to the solid; the earlier steps' gas: F₂)", "what_changes": "the number of earlier steps on that atom, and where an atom has unlike bonds the one that breaks", "about": "These values are gathered from the members' own records, and the series may have further members that aren't given here. A pair of members is compared in the methods that have both. The methods disagree on it if two put it in opposite orders, each by more than any stated margin, and it's otherwise too close to tell if one is within that margin. Signs are counted likewise. A percentage is null where the mean size is within the margin. Agreement between methods doesn't show that they're right.", "quantities": [{"quantity": "the barrier from the lowest earlier minimum on the surface to the saddle, in eV", "methods_and_checks": ["Plane-wave PAW DFT on slabs in the DFT code, with no zero-point terms. A learned potential proposed the structures, r²SCAN+rVV10 converged them, and any other method is a single point on those. Where 17 saddles from the same search were set against experiments, mostly for small molecules on silicon and metals, r²SCAN+rVV10's energy from the gas was off by 0.38 eV on average (70% of their mean size), and too low in 16. Against seven measured activation energies of eliminations from silanes, halodisilanes and germanes in the gas, r²SCAN+rVV10 with zero-point terms was off by 0.18 eV on average (8%), and missed our mark on the changes between like reactions (0.28 eV off, or about 100% of their mean size). On those molecules ωB97M-V (7%) and CCSD(T) (5%) met our marks. The highest step of one atom's removal didn't predict the measured activation energies of eight whole etches of Si and SiO₂, and missed our mark. Three of those, all by halogens or their atoms, had a stage for which no path to a stable product was found, and the other five were off by 0.8 eV on average (about 80%). RPBE has no dispersion term, so can put a state that dispersion binds, as it does a large adsorbed molecule, far too high. The methods' agreement is therefore also counted without it. A value “on a cluster” is a hybrid's on the slab, corrected to the named method on a cluster that is cut from it, and so isn't independent of that hybrid's."], "members": [{"member": "0, (*Si)₂(*SiF)SiF, bond to *Si (a back bond)", "r²SCAN+rVV10": 1.54, "CCSD(T) on a cluster": 1.85, "HSE06-D3(BJ)": 1.66, "rev-vdW-DF2": 1.48, "RPBE": 1.54, "ωB97M-V": 1.73}, {"member": "0, (*Si)₂(*SiF)SiF, bond to *SiF (a dimer bond)", "r²SCAN+rVV10": 1.55, "CCSD(T) on a cluster": 1.82, "HSE06-D3(BJ)": 1.59, "rev-vdW-DF2": 1.45, "RPBE": 1.5, "ωB97M-V": 1.67}, {"member": "1, (*Si)₂SiF₂, bond to *Si (a back bond)", "r²SCAN+rVV10": 1.38, "CCSD(T) on a cluster": 1.76, "HSE06-D3(BJ)": 1.53, "rev-vdW-DF2": 1.37, "RPBE": 1.39, "ωB97M-V": 1.64}, {"member": "2, (*Si)SiF₃, bond to *Si (a back bond)", "note": "Earlier steps left its group in a pit, and the value includes the relief of any strain there.", "r²SCAN+rVV10": 1.52, "CCSD(T) on a cluster": 1.81, "HSE06-D3(BJ)": 1.62, "rev-vdW-DF2": 1.5, "RPBE": 1.61, "ωB97M-V": 1.68}], "agreement": {"margin": 0.03, "all methods but CCSD(T) on a cluster and RPBE": {"on_each_member's_sign": {"agree": 4, "disagree": 0}, "on_each_pair's_order": {"agree": 2, "disagree": 0, "too_close_to_tell": 4}}, "all methods": {"on_each_member's_sign": {"agree": 4, "disagree": 0}, "on_each_pair's_order": {"agree": 2, "disagree": 1, "too_close_to_tell": 3}}, "HSE06-D3(BJ) against r²SCAN+rVV10": {"on_each_member's_sign": {"agree": 4, "disagree": 0}, "on_each_pair's_order": {"agree": 3, "disagree": 0, "too_close_to_tell": 3}, "mean_difference": 0.103, "mean_absolute_difference_as_percent_of_the_mean_size": 6.8, "mean_absolute_difference_in_changes_between_members_as_percent_of_their_mean_size": 66.0}, "rev-vdW-DF2 against r²SCAN+rVV10": {"on_each_member's_sign": {"agree": 4, "disagree": 0}, "on_each_pair's_order": {"agree": 3, "disagree": 0, "too_close_to_tell": 3}, "mean_difference": -0.0475, "mean_absolute_difference_as_percent_of_the_mean_size": 3.2, "mean_absolute_difference_in_changes_between_members_as_percent_of_their_mean_size": 58.5}, "ωB97M-V against r²SCAN+rVV10": {"on_each_member's_sign": {"agree": 4, "disagree": 0}, "on_each_pair's_order": {"agree": 2, "disagree": 0, "too_close_to_tell": 4}, "mean_difference": 0.182, "mean_absolute_difference_as_percent_of_the_mean_size": 12.2, "mean_absolute_difference_in_changes_between_members_as_percent_of_their_mean_size": 84.9}, "CCSD(T) on a cluster against r²SCAN+rVV10": {"on_each_member's_sign": {"agree": 4, "disagree": 0}, "on_each_pair's_order": {"agree": 3, "disagree": 0, "too_close_to_tell": 3}, "mean_difference": 0.313, "mean_absolute_difference_as_percent_of_the_mean_size": 20.9, "mean_absolute_difference_in_changes_between_members_as_percent_of_their_mean_size": 66.0}, "RPBE against r²SCAN+rVV10": {"on_each_member's_sign": {"agree": 4, "disagree": 0}, "on_each_pair's_order": {"agree": 3, "disagree": 0, "too_close_to_tell": 3}, "mean_difference": 0.0125, "mean_absolute_difference_as_percent_of_the_mean_size": 2.5, "mean_absolute_difference_in_changes_between_members_as_percent_of_their_mean_size": 81.1}}}, {"quantity": "the largest rise on the whole way from the reactants to the products, any desorption included, in eV", "methods_and_checks": ["Plane-wave PAW DFT on slabs in the DFT code, with no zero-point terms. A learned potential proposed the structures, r²SCAN+rVV10 converged them, and any other method is a single point on those. Where 17 saddles from the same search were set against experiments, mostly for small molecules on silicon and metals, r²SCAN+rVV10's energy from the gas was off by 0.38 eV on average (70% of their mean size), and too low in 16. Against seven measured activation energies of eliminations from silanes, halodisilanes and germanes in the gas, r²SCAN+rVV10 with zero-point terms was off by 0.18 eV on average (8%), and missed our mark on the changes between like reactions (0.28 eV off, or about 100% of their mean size). On those molecules ωB97M-V (7%) and CCSD(T) (5%) met our marks. The highest step of one atom's removal didn't predict the measured activation energies of eight whole etches of Si and SiO₂, and missed our mark. Three of those, all by halogens or their atoms, had a stage for which no path to a stable product was found, and the other five were off by 0.8 eV on average (about 80%). RPBE has no dispersion term, so can put a state that dispersion binds, as it does a large adsorbed molecule, far too high. The methods' agreement is therefore also counted without it. A value “on a cluster” is a hybrid's on the slab, corrected to the named method on a cluster that is cut from it, and so isn't independent of that hybrid's."], "members": [{"member": "0, (*Si)₂(*SiF)SiF, bond to *Si (a back bond)", "r²SCAN+rVV10": 1.54, "CCSD(T) on a cluster": 1.85, "HSE06-D3(BJ)": 1.66, "rev-vdW-DF2": 1.48, "RPBE": 1.54, "ωB97M-V": 1.73}, {"member": "0, (*Si)₂(*SiF)SiF, bond to *SiF (a dimer bond)", "r²SCAN+rVV10": 1.55, "CCSD(T) on a cluster": 1.82, "HSE06-D3(BJ)": 1.59, "rev-vdW-DF2": 1.45, "RPBE": 1.5, "ωB97M-V": 1.67}, {"member": "1, (*Si)₂SiF₂, bond to *Si (a back bond)", "r²SCAN+rVV10": 1.38, "CCSD(T) on a cluster": 1.76, "HSE06-D3(BJ)": 1.53, "rev-vdW-DF2": 1.37, "RPBE": 1.46, "ωB97M-V": 1.64}, {"member": "2, (*Si)SiF₃, bond to *Si (a back bond)", "note": "Earlier steps left its group in a pit, and the value includes the relief of any strain there.", "r²SCAN+rVV10": 1.52, "CCSD(T) on a cluster": 1.81, "HSE06-D3(BJ)": 1.62, "rev-vdW-DF2": 1.5, "RPBE": 1.75, "ωB97M-V": 1.68}], "agreement": {"margin": 0.03, "all methods but CCSD(T) on a cluster and RPBE": {"on_each_member's_sign": {"agree": 4, "disagree": 0}, "on_each_pair's_order": {"agree": 2, "disagree": 0, "too_close_to_tell": 4}}, "all methods": {"on_each_member's_sign": {"agree": 4, "disagree": 0}, "on_each_pair's_order": {"agree": 2, "disagree": 1, "too_close_to_tell": 3}}, "HSE06-D3(BJ) against r²SCAN+rVV10": {"on_each_member's_sign": {"agree": 4, "disagree": 0}, "on_each_pair's_order": {"agree": 3, "disagree": 0, "too_close_to_tell": 3}, "mean_difference": 0.103, "mean_absolute_difference_as_percent_of_the_mean_size": 6.8, "mean_absolute_difference_in_changes_between_members_as_percent_of_their_mean_size": 66.0}, "rev-vdW-DF2 against r²SCAN+rVV10": {"on_each_member's_sign": {"agree": 4, "disagree": 0}, "on_each_pair's_order": {"agree": 3, "disagree": 0, "too_close_to_tell": 3}, "mean_difference": -0.0475, "mean_absolute_difference_as_percent_of_the_mean_size": 3.2, "mean_absolute_difference_in_changes_between_members_as_percent_of_their_mean_size": 58.5}, "ωB97M-V against r²SCAN+rVV10": {"on_each_member's_sign": {"agree": 4, "disagree": 0}, "on_each_pair's_order": {"agree": 2, "disagree": 0, "too_close_to_tell": 4}, "mean_difference": 0.182, "mean_absolute_difference_as_percent_of_the_mean_size": 12.2, "mean_absolute_difference_in_changes_between_members_as_percent_of_their_mean_size": 84.9}, "CCSD(T) on a cluster against r²SCAN+rVV10": {"on_each_member's_sign": {"agree": 4, "disagree": 0}, "on_each_pair's_order": {"agree": 3, "disagree": 0, "too_close_to_tell": 3}, "mean_difference": 0.313, "mean_absolute_difference_as_percent_of_the_mean_size": 20.9, "mean_absolute_difference_in_changes_between_members_as_percent_of_their_mean_size": 66.0}, "RPBE against r²SCAN+rVV10": {"on_each_member's_sign": {"agree": 4, "disagree": 0}, "on_each_pair's_order": {"agree": 3, "disagree": 0, "too_close_to_tell": 3}, "mean_difference": 0.065, "mean_absolute_difference_as_percent_of_the_mean_size": 6.0, "mean_absolute_difference_in_changes_between_members_as_percent_of_their_mean_size": 173.6}}}, {"quantity": "the saddle's energy from the gas, in eV", "methods_and_checks": ["Plane-wave PAW DFT on slabs in the DFT code, with no zero-point terms. A learned potential proposed the structures, r²SCAN+rVV10 converged them, and any other method is a single point on those. Where 17 saddles from the same search were set against experiments, mostly for small molecules on silicon and metals, r²SCAN+rVV10's energy from the gas was off by 0.38 eV on average (70% of their mean size), and too low in 16. Against seven measured activation energies of eliminations from silanes, halodisilanes and germanes in the gas, r²SCAN+rVV10 with zero-point terms was off by 0.18 eV on average (8%), and missed our mark on the changes between like reactions (0.28 eV off, or about 100% of their mean size). On those molecules ωB97M-V (7%) and CCSD(T) (5%) met our marks. The highest step of one atom's removal didn't predict the measured activation energies of eight whole etches of Si and SiO₂, and missed our mark. Three of those, all by halogens or their atoms, had a stage for which no path to a stable product was found, and the other five were off by 0.8 eV on average (about 80%). RPBE has no dispersion term, so can put a state that dispersion binds, as it does a large adsorbed molecule, far too high. The methods' agreement is therefore also counted without it. A value “on a cluster” is a hybrid's on the slab, corrected to the named method on a cluster that is cut from it, and so isn't independent of that hybrid's."], "members": [{"member": "0, (*Si)₂(*SiF)SiF, bond to *Si (a back bond)", "r²SCAN+rVV10": 1.12, "CCSD(T) on a cluster": 1.48, "HSE06-D3(BJ)": 1.34, "rev-vdW-DF2": 1.15, "RPBE": 1.53, "ωB97M-V": 1.32}, {"member": "0, (*Si)₂(*SiF)SiF, bond to *SiF (a dimer bond)", "r²SCAN+rVV10": 1.13, "CCSD(T) on a cluster": 1.43, "HSE06-D3(BJ)": 1.27, "rev-vdW-DF2": 1.11, "RPBE": 1.5, "ωB97M-V": 1.26}, {"member": "1, (*Si)₂SiF₂, bond to *Si (a back bond)", "r²SCAN+rVV10": 1.01, "CCSD(T) on a cluster": 1.44, "HSE06-D3(BJ)": 1.28, "rev-vdW-DF2": 1.09, "RPBE": 1.46, "ωB97M-V": 1.29}, {"member": "2, (*Si)SiF₃, bond to *Si (a back bond)", "note": "Earlier steps left its group in a pit, and the value includes the relief of any strain there.", "r²SCAN+rVV10": 1.21, "CCSD(T) on a cluster": 1.57, "HSE06-D3(BJ)": 1.43, "rev-vdW-DF2": 1.3, "RPBE": 1.75, "ωB97M-V": 1.41}], "agreement": {"margin": 0.03, "all methods but CCSD(T) on a cluster and RPBE": {"on_each_member's_sign": {"agree": 4, "disagree": 0}, "on_each_pair's_order": {"agree": 3, "disagree": 0, "too_close_to_tell": 3}}, "all methods": {"on_each_member's_sign": {"agree": 4, "disagree": 0}, "on_each_pair's_order": {"agree": 3, "disagree": 0, "too_close_to_tell": 3}}, "HSE06-D3(BJ) against r²SCAN+rVV10": {"on_each_member's_sign": {"agree": 4, "disagree": 0}, "on_each_pair's_order": {"agree": 4, "disagree": 0, "too_close_to_tell": 2}, "mean_difference": 0.213, "mean_absolute_difference_as_percent_of_the_mean_size": 19.0, "mean_absolute_difference_in_changes_between_members_as_percent_of_their_mean_size": 63.9}, "rev-vdW-DF2 against r²SCAN+rVV10": {"on_each_member's_sign": {"agree": 4, "disagree": 0}, "on_each_pair's_order": {"agree": 4, "disagree": 0, "too_close_to_tell": 2}, "mean_difference": 0.045, "mean_absolute_difference_as_percent_of_the_mean_size": 4.9, "mean_absolute_difference_in_changes_between_members_as_percent_of_their_mean_size": 62.3}, "ωB97M-V against r²SCAN+rVV10": {"on_each_member's_sign": {"agree": 4, "disagree": 0}, "on_each_pair's_order": {"agree": 3, "disagree": 0, "too_close_to_tell": 3}, "mean_difference": 0.203, "mean_absolute_difference_as_percent_of_the_mean_size": 18.1, "mean_absolute_difference_in_changes_between_members_as_percent_of_their_mean_size": 73.8}, "CCSD(T) on a cluster against r²SCAN+rVV10": {"on_each_member's_sign": {"agree": 4, "disagree": 0}, "on_each_pair's_order": {"agree": 4, "disagree": 0, "too_close_to_tell": 2}, "mean_difference": 0.362, "mean_absolute_difference_as_percent_of_the_mean_size": 32.4, "mean_absolute_difference_in_changes_between_members_as_percent_of_their_mean_size": 63.9}, "RPBE against r²SCAN+rVV10": {"on_each_member's_sign": {"agree": 4, "disagree": 0}, "on_each_pair's_order": {"agree": 5, "disagree": 0, "too_close_to_tell": 1}, "mean_difference": 0.443, "mean_absolute_difference_as_percent_of_the_mean_size": 39.6, "mean_absolute_difference_in_changes_between_members_as_percent_of_their_mean_size": 90.2}}}, {"quantity": "the adsorption energy, in eV", "methods_and_checks": ["Plane-wave PAW DFT on slabs in the DFT code, with no zero-point terms. A learned potential proposed the structures, r²SCAN+rVV10 converged them, and any other method is a single point on those. Where 17 saddles from the same search were set against experiments, mostly for small molecules on silicon and metals, r²SCAN+rVV10's energy from the gas was off by 0.38 eV on average (70% of their mean size), and too low in 16. Against seven measured activation energies of eliminations from silanes, halodisilanes and germanes in the gas, r²SCAN+rVV10 with zero-point terms was off by 0.18 eV on average (8%), and missed our mark on the changes between like reactions (0.28 eV off, or about 100% of their mean size). On those molecules ωB97M-V (7%) and CCSD(T) (5%) met our marks. The highest step of one atom's removal didn't predict the measured activation energies of eight whole etches of Si and SiO₂, and missed our mark. Three of those, all by halogens or their atoms, had a stage for which no path to a stable product was found, and the other five were off by 0.8 eV on average (about 80%). RPBE has no dispersion term, so can put a state that dispersion binds, as it does a large adsorbed molecule, far too high. The methods' agreement is therefore also counted without it. A value “on a cluster” is a hybrid's on the slab, corrected to the named method on a cluster that is cut from it, and so isn't independent of that hybrid's."], "members": [{"member": "0, (*Si)₂(*SiF)SiF, bond to *Si (a back bond)", "r²SCAN+rVV10": -0.42, "CCSD(T) on a cluster": -0.37, "HSE06-D3(BJ)": -0.32, "rev-vdW-DF2": -0.34, "RPBE": -0.01, "ωB97M-V": -0.41}, {"member": "0, (*Si)₂(*SiF)SiF, bond to *SiF (a dimer bond)", "r²SCAN+rVV10": -0.42, "CCSD(T) on a cluster": -0.38, "HSE06-D3(BJ)": -0.32, "rev-vdW-DF2": -0.34, "RPBE": 0.0, "ωB97M-V": -0.41}, {"member": "1, (*Si)₂SiF₂, bond to *Si (a back bond)", "r²SCAN+rVV10": -0.37, "CCSD(T) on a cluster": -0.32, "HSE06-D3(BJ)": -0.26, "rev-vdW-DF2": -0.28, "RPBE": 0.08, "ωB97M-V": -0.36}, {"member": "2, (*Si)SiF₃, bond to *Si (a back bond)", "note": "Earlier steps left its group in a pit, and the value includes the relief of any strain there.", "r²SCAN+rVV10": -0.31, "CCSD(T) on a cluster": -0.25, "HSE06-D3(BJ)": -0.19, "rev-vdW-DF2": -0.2, "RPBE": 0.14, "ωB97M-V": -0.27}], "agreement": {"margin": 0.03, "all methods but CCSD(T) on a cluster and RPBE": {"on_each_member's_sign": {"agree": 4, "disagree": 0}, "on_each_pair's_order": {"agree": 5, "disagree": 0, "too_close_to_tell": 1}}, "all methods": {"on_each_member's_sign": {"agree": 0, "disagree": 2, "too_close_to_tell": 2}, "on_each_pair's_order": {"agree": 5, "disagree": 0, "too_close_to_tell": 1}}, "HSE06-D3(BJ) against r²SCAN+rVV10": {"on_each_member's_sign": {"agree": 4, "disagree": 0}, "on_each_pair's_order": {"agree": 5, "disagree": 0, "too_close_to_tell": 1}, "mean_difference": 0.107, "mean_absolute_difference_as_percent_of_the_mean_size": 28.3, "mean_absolute_difference_in_changes_between_members_as_percent_of_their_mean_size": 18.4}, "rev-vdW-DF2 against r²SCAN+rVV10": {"on_each_member's_sign": {"agree": 4, "disagree": 0}, "on_each_pair's_order": {"agree": 5, "disagree": 0, "too_close_to_tell": 1}, "mean_difference": 0.09, "mean_absolute_difference_as_percent_of_the_mean_size": 23.7, "mean_absolute_difference_in_changes_between_members_as_percent_of_their_mean_size": 26.3}, "ωB97M-V against r²SCAN+rVV10": {"on_each_member's_sign": {"agree": 4, "disagree": 0}, "on_each_pair's_order": {"agree": 5, "disagree": 0, "too_close_to_tell": 1}, "mean_difference": 0.0175, "mean_absolute_difference_as_percent_of_the_mean_size": 4.6, "mean_absolute_difference_in_changes_between_members_as_percent_of_their_mean_size": 23.7}, "CCSD(T) on a cluster against r²SCAN+rVV10": {"on_each_member's_sign": {"agree": 4, "disagree": 0}, "on_each_pair's_order": {"agree": 5, "disagree": 0, "too_close_to_tell": 1}, "mean_difference": 0.05, "mean_absolute_difference_as_percent_of_the_mean_size": 13.2, "mean_absolute_difference_in_changes_between_members_as_percent_of_their_mean_size": 15.8}, "RPBE against r²SCAN+rVV10": {"on_each_member's_sign": {"agree": 0, "disagree": 2, "too_close_to_tell": 2}, "on_each_pair's_order": {"agree": 5, "disagree": 0, "too_close_to_tell": 1}, "mean_difference": 0.432, "mean_absolute_difference_as_percent_of_the_mean_size": 113.8, "mean_absolute_difference_in_changes_between_members_as_percent_of_their_mean_size": 39.5}}}, {"quantity": "the reaction energy, in eV", "methods_and_checks": ["Plane-wave PAW DFT on slabs in the DFT code, with no zero-point terms. A learned potential proposed the structures, r²SCAN+rVV10 converged them, and any other method is a single point on those. Where 17 saddles from the same search were set against experiments, mostly for small molecules on silicon and metals, r²SCAN+rVV10's energy from the gas was off by 0.38 eV on average (70% of their mean size), and too low in 16. Against seven measured activation energies of eliminations from silanes, halodisilanes and germanes in the gas, r²SCAN+rVV10 with zero-point terms was off by 0.18 eV on average (8%), and missed our mark on the changes between like reactions (0.28 eV off, or about 100% of their mean size). On those molecules ωB97M-V (7%) and CCSD(T) (5%) met our marks. The highest step of one atom's removal didn't predict the measured activation energies of eight whole etches of Si and SiO₂, and missed our mark. Three of those, all by halogens or their atoms, had a stage for which no path to a stable product was found, and the other five were off by 0.8 eV on average (about 80%). RPBE has no dispersion term, so can put a state that dispersion binds, as it does a large adsorbed molecule, far too high. The methods' agreement is therefore also counted without it. A value “on a cluster” is a hybrid's on the slab, corrected to the named method on a cluster that is cut from it, and so isn't independent of that hybrid's."], "members": [{"member": "0, (*Si)₂(*SiF)SiF, bond to *Si (a back bond)", "r²SCAN+rVV10": -0.83, "CCSD(T) on a cluster": -0.73, "HSE06-D3(BJ)": -0.56, "rev-vdW-DF2": -0.67, "RPBE": -0.23, "ωB97M-V": -0.83}, {"member": "0, (*Si)₂(*SiF)SiF, bond to *SiF (a dimer bond)", "r²SCAN+rVV10": -1.69, "CCSD(T) on a cluster": -1.66, "HSE06-D3(BJ)": -1.41, "rev-vdW-DF2": -1.47, "RPBE": -0.91, "ωB97M-V": -1.73}, {"member": "1, (*Si)₂SiF₂, bond to *Si (a back bond)", "r²SCAN+rVV10": -1.34, "CCSD(T) on a cluster": -1.31, "HSE06-D3(BJ)": -1.08, "rev-vdW-DF2": -1.15, "RPBE": -0.76, "ωB97M-V": -1.36}, {"member": "2, (*Si)SiF₃, bond to *Si (a back bond)", "note": "Earlier steps left its group in a pit, and the value includes the relief of any strain there.", "r²SCAN+rVV10": -1.5, "CCSD(T) on a cluster": -1.6, "HSE06-D3(BJ)": -1.43, "rev-vdW-DF2": -1.47, "RPBE": -2.12, "ωB97M-V": -1.48}], "agreement": {"margin": 0.03, "all methods but CCSD(T) on a cluster and RPBE": {"on_each_member's_sign": {"agree": 4, "disagree": 0}, "on_each_pair's_order": {"agree": 5, "disagree": 0, "too_close_to_tell": 1}}, "all methods": {"on_each_member's_sign": {"agree": 4, "disagree": 0}, "on_each_pair's_order": {"agree": 5, "disagree": 1}}, "HSE06-D3(BJ) against r²SCAN+rVV10": {"on_each_member's_sign": {"agree": 4, "disagree": 0}, "on_each_pair's_order": {"agree": 5, "disagree": 0, "too_close_to_tell": 1}, "mean_difference": 0.22, "mean_absolute_difference_as_percent_of_the_mean_size": 16.4, "mean_absolute_difference_in_changes_between_members_as_percent_of_their_mean_size": 23.4}, "rev-vdW-DF2 against r²SCAN+rVV10": {"on_each_member's_sign": {"agree": 4, "disagree": 0}, "on_each_pair's_order": {"agree": 5, "disagree": 0, "too_close_to_tell": 1}, "mean_difference": 0.15, "mean_absolute_difference_as_percent_of_the_mean_size": 11.2, "mean_absolute_difference_in_changes_between_members_as_percent_of_their_mean_size": 21.9}, "ωB97M-V against r²SCAN+rVV10": {"on_each_member's_sign": {"agree": 4, "disagree": 0}, "on_each_pair's_order": {"agree": 6, "disagree": 0}, "mean_difference": -0.01, "mean_absolute_difference_as_percent_of_the_mean_size": 1.5, "mean_absolute_difference_in_changes_between_members_as_percent_of_their_mean_size": 7.3}, "CCSD(T) on a cluster against r²SCAN+rVV10": {"on_each_member's_sign": {"agree": 4, "disagree": 0}, "on_each_pair's_order": {"agree": 6, "disagree": 0}, "mean_difference": 0.015, "mean_absolute_difference_as_percent_of_the_mean_size": 4.9, "mean_absolute_difference_in_changes_between_members_as_percent_of_their_mean_size": 21.9}, "RPBE against r²SCAN+rVV10": {"on_each_member's_sign": {"agree": 4, "disagree": 0}, "on_each_pair's_order": {"agree": 5, "disagree": 1}, "mean_difference": 0.335, "mean_absolute_difference_as_percent_of_the_mean_size": 48.1, "mean_absolute_difference_in_changes_between_members_as_percent_of_their_mean_size": 154.0}}}]}